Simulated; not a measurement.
{"formula": "EuCuAs", "space_group": "P6_3/mmc", "property": "orbital make-up of the electronic states", "method": {"name": "r²SCAN, with Löwdin's projections of the states", "program": "our DFT code", "known_error": "In our tests on 61 crystals, our DFT code and VASP agreed within 0.05 eV on a centre and 1 point on a share nine times in ten, but another choice of orbitals often changes a share by 10 to 60% of itself, and typically moves a centre by 0.1 eV, or by 0.3 for an early metal's d and 0.7 for a metal's p."}, "notes": ["Our DFT code projects the states on free atoms' orbitals, made orthogonal by Löwdin's method, and our own script averages over energy, so counts and shares are approximate.", "A shell's centre is the mean energy of the middle 80% of its filled states, over all its element's atoms, and its marks are the means around their 10% and 90% points. Its count includes its share of the bonds, so a formally empty shell has one too.", "Energies are from the Fermi level, and states are counted down to −12 eV, or −17 for Eu 5d, As 4s and As 4p. A shell may have gaps between its marks, so its centre is a mean and needn't be a level. Weight in a distant band can pull a mark far out, and the centre too.", "Densities of states are of both spins, and are converged to about 5%, except beside narrow peaks and in dips. Those at the Fermi level are averaged over about 0.1 eV, so beside a steep edge they take in its tail.", "The rest of the states lies in shells that aren't named, such as most elements' outer s, or in no orbital, as between the atoms. Most metals' empty p shells aren't projected on, so their neighbours' counts and shares take in part of that weight.", "The d shell of Eu is wide enough to take in part of the neighbours' states, so its weight in the filled states and at the Fermi level can be too high.", "These states are calculated without spin–orbit coupling, which would split Eu 4f.", "The remaining notes are on the crystal's structure and ground state.", "r²SCAN puts Eu's filled 4f levels too high, which narrows the gap of a compound of divalent Eu or closes it, and its volume can be 5% too small.", "r²SCAN can choose the wrong magnetic order in a metal."], "values": {"filled_shells": {"Eu 5d": {"electrons_per_atom": 1.7, "centre_eV": null, "lower_mark_eV": null, "upper_mark_eV": -0.8}, "Eu 4f": {"electrons_per_atom": 6.9, "centre_eV": -0.33, "lower_mark_eV": -0.4, "upper_mark_eV": -0.2}, "Cu 3d": {"electrons_per_atom": 9.7, "centre_eV": -3.42, "lower_mark_eV": -4.3, "upper_mark_eV": -2.3}, "As 4s": {"electrons_per_atom": 1.5, "centre_eV": -11.45, "lower_mark_eV": -11.8, "upper_mark_eV": -8.7}, "As 4p": {"electrons_per_atom": 4.0, "centre_eV": -3.31, "lower_mark_eV": -5.4, "upper_mark_eV": -1.5}}, "states_at_the_fermi_level_per_eV_per_atom": 0.32, "mean_states_per_eV_per_atom_in_ranges_from_the_fermi_level": {"−1.5 to 0 eV": 1.69, "−0.3 to 0 eV": 2.84, "0 to 0.3 eV": 0.3, "0 to 1.5 eV": 0.39}, "shares_at_the_fermi_level_percent": {"Eu 4f": 58, "Eu 5d": 25, "As 4p": 8, "Cu 3d": 3, "the rest": 5}, "states_at_the_fermi_level_per_eV_per_atom_of_its_element": {"Eu 5d": 0.24, "Eu 4f": 0.56, "Cu 3d": 0.03, "As 4s": 0.003, "As 4p": 0.078}}, "structure": {"cell": {"a": 4.184, "c": 8.326}, "sites": [["Eu", "2a", 0, 0, 0], ["Cu", "2c", "1/3", "2/3", 0.25], ["As", "2d", "1/3", "2/3", 0.75]], "relaxed_in": "r²SCAN", "starting_structure": "a calculated one from the Materials Project"}, "ground_state": {"method": "r²SCAN", "program": "our DFT code", "energy_above_hull_meV_per_atom": 0, "magnetic_order": "ferromagnetic"}, "notes_on_the_results": {"notes": ["Part of Eu 5d lies far down, among the s bands, which pull its lower mark down to −10.6 eV, and can pull its centre too, which comes out at −3.73 eV, so neither is given as a value.", "Within 1.5 eV of the Fermi level the density of states, per eV and atom and averaged over about 0.1 eV, is highest (8.93) at −0.35 eV. It stays above half of that from −0.47 to −0.23 eV. Within 1.5 eV of the Fermi level it is lowest (0.090) at −0.65 eV."]}, "run_times": {"this_property": ["Our DFT code, r²SCAN single point with density of states (6 atoms, 500 k-points, 2,592-point k-mesh for the density of states, spin-polarised): 25 s on 16 vCPUs (AMD EPYC)."]}}